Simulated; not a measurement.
{"formula": "C12H9ClMnN8", "space_group": "P-1", "property": "band gap and magnetic moments under pressure", "method": {"name": "r²SCAN+rVV10, from cells of slightly less and more volume with the shape and atoms relaxed, at 0 K", "program": "dft", "known_error": "In our tests of r²SCAN on nine mostly stiff crystals without moments, the gap's dE/d ln V was on average 1.0 eV from the measured one and its dE/dP 7 meV per GPa, though a soft crystal's error per GPa can be many times that, and those tests say nothing of a magnet's slopes."}, "notes": ["Its molecules, chains or layers are only weakly bound to one another, so the modulus, and any slope per GPa, is rough.", "The remaining notes are on the crystal's structure and ground state.", "r²SCAN makes azides too stable beside N₂. So an azide can seem stable though the real one would release energy by giving off N₂.", "Without a U, the gap in r²SCAN+rVV10 of a compound with moments on an open d shell can be several times too narrow.", "r²SCAN+rVV10 can choose the wrong magnetic order, or give one to a crystal that really has none."], "caution": "Some of these results are doubtful; see the notes after them.", "values": {"gap_slope_with_pressure_meV_per_GPa": -50.1, "gap_slope_with_log_volume_eV": 0.69, "least_direct_gap_slope_with_log_volume_eV": 0.68, "log_moment_slope_with_log_volume": -0.01, "hydrostatic_bulk_modulus_GPa": 13.7}, "structure": {"cell": {"a": 7.851, "b": 9.488, "c": 9.789, "alpha": 72.31, "beta": 78.78, "gamma": 80.06}, "sites": [["Mn", "2i", 0.1526, 0.0727, 0.0482], ["C", "2i", -0.0009, 0.2542, 0.2623], ["C", "2i", 0.0793, 0.7061, 0.6119], ["C", "2i", 0.1098, 0.3526, 0.1511], ["C", "2i", 0.1299, 0.9621, 0.663], ["C", "2i", 0.1876, 0.8007, 0.5091], ["C", "2i", 0.2153, 0.9297, 0.5356], ["C", "2i", 0.286, 0.4205, 0.9248], ["C", "2i", 0.3123, 0.5607, 0.9319], ["C", "2i", 0.3688, 0.3733, 0.8036], ["C", "2i", 0.4209, 0.6487, 0.8225], ["C", "2i", 0.4802, 0.4592, 0.6951], ["C", "2i", 0.4945, 0.4035, 0.2946], ["N", "2i", 0.0245, 0.8731, 0.762], ["N", "2i", 0.045, 0.8615, 0.0969], ["N", "2i", 0.0628, 0.7501, 0.1943], ["N", "2i", 0.0801, 0.6421, 0.2877], ["N", "2i", 0.1812, 0.3216, 0.0319], ["N", "2i", 0.349, 0.0002, 0.191], ["N", "2i", 0.3459, 0.0191, 0.876], ["N", "2i", 0.5012, 0.9906, 0.1549], ["H", "2i", 0.0541, 0.6037, 0.5962], ["H", "2i", 0.1266, 0.4533, 0.1763], ["H", "2i", 0.1466, 0.0625, 0.687], ["H", "2i", 0.248, 0.7757, 0.4085], ["H", "2i", 0.2489, 0.6038, 0.022], ["H", "2i", 0.2983, 1.006, 0.457], ["H", "2i", 0.3444, 0.2676, 0.7952], ["H", "2i", 0.4382, 0.7574, 0.828], ["H", "2i", 0.454, 0.5795, 0.397], ["Cl", "2i", 0.3581, 0.2947, 0.4325]], "relaxed_in": "r²SCAN+rVV10", "starting_structure": "a measured one from the Crystallography Open Database"}, "ground_state": {"method": "r²SCAN+rVV10", "program": "dft", "energy_above_hull_meV_per_atom": 337, "band_gap_eV": 0.97, "magnetic_order": "antiferromagnetic"}, "notes_on_the_results": {"notes": ["With 2% less and more volume (steps of 0.02 in ln V), and the shape and atoms relaxed, in the same magnetic order, the pressure changes by +0.29 and −0.25 GPa, which is a bulk modulus of 13.7 GPa. Each 1% of volume changes a by 0.22%, b by 0.32% and c by 0.32%, and the angles too.", "The r²SCAN+rVV10 gap changes by −14 meV when squeezed and by +14 meV when stretched, so dE/d ln V is 0.69 eV and dE/dP is −50.1 meV per GPa.", "The gap stays direct, so the least direct gap has nearly the same slope.", "The integral of the spin density's size, which is 0.16 μB per atom, changes by +0.01% when squeezed and by −0.01% when stretched, so d ln m/d ln V is −0.01.", "A slope of under 1 eV in the volume is within the method's error, so even its sign is unsure.", "The remaining notes are on the crystal's structure and ground state.", "Its volume ends 7% smaller than in the measured structure from which it began. The calculation leaves out thermal and zero-point expansion."]}, "run_times": {"this_property": ["r²SCAN+rVV10 relaxation in a fixed cell, 11 runs (124 atoms, 32 k-points, spin-polarised): from 2.0 min (1 step) to 8.8 min (10 steps) on 16 vCPUs, summing to 69 min.", "r²SCAN+rVV10 single point with band energies, 3 runs (124 atoms, 32 k-points, bands at 34 k-points, spin-polarised): 2.3 to 2.6 min each on 16 vCPUs, summing to 7.2 min.", "Together these used 20 vCPU-hours."]}}